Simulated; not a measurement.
{"material": "amorphous SiO₂/largely crystalline HfO₂ with an oxide layer of 75% Be and 25% Y", "family": "dipole layers between amorphous silica and largely crystalline hafnia", "design": {"dopant": "Be", "codopant": "Y", "share": 25}, "added_cations_1e14_per_cm2": {"Be": 5.44, "Y": 1.81}, "method": "Learned potentials made this structure. NEP89 quenched the two films, and PET-MAD relaxed them, and then, with every mass set to 25 u, melted the middle of the stack at 5000 K, held it at 3200 K for 4.5 ps, cooled it to 1400 K in 9 ps and then to 100 K, and relaxed it. r²SCAN at 500 eV (PAW, Γ point, dipole correction) then relaxed it for up to 12 steps, towards 0.12 eV/Å. Atoms tagged 0 stayed where the potentials put them, and those tagged 2 moved as one body. The undoped stacks' and crystalline oxides' values were calculated beforehand in the DFT code, with the same PAW files. A threshold shift is the vacuum step of a blank, which is the same stack with a layer of HfO₂, less this stack's.", "check_against_measurements": "This method missed its check: for six elements, differences between mean shifts were 0.32 V off, where 0.25 was allowed and predicting no change gives 0.44. That supports a large change's direction, and not its size. The other quantities are unchecked. No measured shift was compared for Be. Measured with Y alone, in other stacks: −0.14 V for 0.1 nm of its oxide, and −0.22 V for 0.7 nm (Zheng et al., IEEE Transactions on Electron Devices, 2022).", "limits": "There is no silicon channel, gate metal or fixed charge, and the layer was put at the interface by hand. The potentials have no explicit long-range electrostatics. PET-MAD's energies favour large dipoles more than r²SCAN's do, so it probably exaggerates differences between layers. The slab's free faces can set its gap. The melt's height is fixed by an assumed volume for each oxide, which the added thickness mostly repeats.", "note": "This is one small glass. Its step scatters from glass to glass by 0.6 to 1.2 V, depending on the layer, so only the mean of many is a prediction. A state's shares are as the DFT code divides it among the atoms, and another division would give other shares.", "zero_of_the_shifts": "The blank only adds HfO₂ to HfO₂, which should shift nothing, yet its vacuum step lies 0.26 ± 0.05 V from that of the stack with no layer, for an unknown cause. So the zero of these shifts is unsure by about that much, and those from the blank were mostly more negative than the measured ones. This layer's mean shift is negative from the blank and positive from the stack with no layer, so the calculation doesn't show which way it moves a threshold.", "threshold_shift_of_all_cells_V": {"mean": -0.084, "standard_error": 0.073, "cells": 128, "mean_from_the_stack_with_no_layer": 0.18}, "r2SCAN": {"vacuum_step_hafnia_less_silica_eV": -1.148, "slab_gap_eV": 4.31, "highest_filled_state_shares": {"O": 0.95, "Si": 0.0, "Hf": 0.05, "Be": 0.0, "Y": 0.0}, "lowest_empty_state_shares": {"O": 0.39, "Si": 0.0, "Hf": 0.6, "Be": 0.0, "Y": 0.01}, "threshold_shift_V": 0.232, "largest_force_left_eV_per_angstrom": 0.089, "dopants": {"Be": {"effective_coordination_number": 3.54, "oxygen_bond_angstrom": 1.62, "share_of_its_oxygens_on_Si": 0.37, "share_of_its_oxygens_on_Hf": 0.74}, "Y": {"effective_coordination_number": 4.63, "oxygen_bond_angstrom": 2.286, "share_of_its_oxygens_on_Si": 0.64, "share_of_its_oxygens_on_Hf": 0.55}}, "Si_O_Si_bridges": 40, "oxygens_on_one_Si": 16, "O_O_bonds": 0}, "structure_from_the_learned_potentials": {"cell_angstrom": [10.5, 10.5, 29.0], "elements": "O O O O O O O O O O Si O O Si O Si O Si Si Si O O Si O Si Si O O O O O O O O O Si Si Si Si O O O O Si Si Si Si O O O O O O Si O Si Si Si O Si Si O O O Si O O O O O O O O O Hf O O Hf O O O O Hf Hf O Hf Hf O O O O O O O Hf Hf Hf O O O Hf O O O O Hf O O O O O Hf Hf O O O O Hf O O O Hf Hf O O Hf Hf O O O Hf O Hf O O Hf Hf O Hf O Hf O O O O O Be Be Y Y O Be O Be O Be Be O O O O", "tags": "11111101011001100110110011000111111010000000110010101101010001010100000021221212222211112112111112211221111222121222221121212211222221111121221111111111111111111", "positions_angstrom": [[4.623, 4.271, 12.638], [2.885, 3.073, 14.698], [9.488, 9.716, 11.32], [1.163, 0.543, 10.577], [6.216, 6.332, 16.426], [8.439, 3.23, 12.828], [4.453, 9.65, 7.227], [8.188, 0.15, 15.291], [8.537, 1.467, 6.778], [9.861, 5.054, 11.506], [3.68, 5.541, 12.48], [7.376, 3.233, 5.465], [0.946, 4.693, 7.467], [2.854, 7.269, 14.786], [4.772, 8.971, 12.815], [6.876, 3.673, 9.389], [5.668, 2.308, 6.99], [4.373, 9.59, 14.262], [1.531, 2.13, 10.838], [7.638, 4.477, 6.506], [7.504, 4.774, 10.401], [6.967, 2.126, 9.882], [7.037, 1.801, 6.251], [3.736, 7.984, 9.286], [9.922, 3.802, 12.518], [10.354, 10.259, 10.032], [4.227, 7.091, 6.879], [0.634, 2.072, 7.059], [2.06, 8.692, 7.36], [8.611, 7.227, 11.011], [4.145, 9.35, 17.781], [2.107, 5.244, 12.51], [8.902, 10.409, 17.731], [0.348, 2.683, 11.839], [5.874, 0.173, 11.109], [10.15, 5.696, 7.491], [8.844, 8.426, 12.084], [1.544, 3.213, 7.796], [5.978, 0.838, 9.638], [6.539, 0.26, 5.874], [0.088, 8.867, 9.193], [5.784, 6.479, 8.856], [7.687, 3.846, 8.004], [4.573, 2.698, 8.116], [5.98, 9.223, 11.806], [4.886, 7.136, 10.019], [0.469, 8.68, 7.611], [9.09, 5.178, 6.366], [4.16, 6.251, 11.112], [5.279, 3.87, 9.031], [3.902, 6.538, 13.8], [10.352, 9.984, 6.835], [2.91, 2.174, 11.675], [9.457, 10.264, 16.18], [9.738, 0.863, 8.966], [7.395, 3.786, 13.967], [5.798, 6.813, 7.249], [8.847, 5.721, 10.45], [4.536, 1.378, 9.072], [9.944, 0.983, 7.365], [3.575, 8.362, 7.697], [5.964, 8.119, 10.675], [6.461, 5.6, 6.42], [2.936, 8.892, 14.652], [6.073, 9.755, 7.09], [5.492, 9.011, 15.319], [9.519, 5.755, 8.984], [6.605, 8.215, 6.938], [3.15, 3.108, 7.456], [6.627, 10.364, 8.506], [1.504, 2.949, 9.384], [10.481, 7.232, 7.094], [4.671, 1.356, 21.717], [1.281, 6.816, 14.551], [1.168, 8.077, 23.107], [1.166, 9.331, 21.524], [4.62, 1.674, 16.774], [6.417, 5.492, 22.006], [2.956, 0.028, 19.984], [1.171, 6.605, 21.719], [6.417, 4.118, 23.477], [8.165, 9.333, 21.524], [9.918, 5.494, 22.007], [4.67, 2.825, 23.108], [2.736, 5.121, 19.774], [9.747, 4.609, 16.053], [8.346, 3.678, 19.312], [0.774, 6.644, 17.866], [8.168, 6.608, 21.717], [4.15, 4.538, 17.27], [1.038, 4.088, 16.966], [1.171, 4.08, 21.527], [4.674, 2.661, 19.3], [6.754, 7.726, 19.979], [4.075, 2.483, 13.274], [0.893, 4.707, 19.021], [0.3, 0.912, 18.387], [2.92, 1.678, 23.534], [2.918, 4.119, 23.485], [9.436, 7.892, 13.491], [7.135, 6.606, 18.238], [9.913, 1.679, 23.534], [2.92, 6.929, 23.535], [1.208, 9.478, 18.491], [7.442, 2.427, 18.172], [3.013, 3.026, 16.613], [8.582, 4.948, 17.712], [6.418, 9.369, 23.482], [8.169, 1.361, 21.708], [4.668, 6.608, 21.715], [4.852, 6.639, 18.513], [9.916, 0.243, 22.008], [4.15, 0.949, 18.637], [6.417, 6.926, 23.534], [9.918, 6.929, 23.533], [4.674, 9.332, 21.522], [4.665, 4.08, 21.526], [2.918, 0.243, 22.007], [9.813, 5.301, 19.936], [10.273, 2.86, 19.027], [1.167, 1.356, 21.724], [4.622, 4.572, 19.326], [4.67, 8.077, 23.106], [6.581, 8.689, 17.742], [2.918, 9.37, 23.476], [8.168, 2.827, 23.103], [4.98, 8.51, 19.588], [8.244, 3.444, 15.397], [8.168, 4.085, 21.521], [6.423, 1.676, 23.531], [8.167, 8.077, 23.108], [9.917, 4.12, 23.478], [6.42, 0.24, 22.006], [6.127, 10.376, 19.703], [10.159, 8.756, 16.026], [2.307, 7.932, 17.911], [8.047, 9.397, 19.306], [7.345, 8.9, 12.654], [1.168, 2.829, 23.111], [9.733, 0.089, 19.952], [2.919, 5.491, 22.011], [9.913, 9.37, 23.479], [6.629, 5.027, 19.642], [6.134, 2.778, 14.196], [3.342, 6.941, 16.321], [8.858, 7.729, 18.352], [4.676, 6.098, 16.933], [1.134, 5.52, 13.594], [7.237, 7.278, 14.703], [6.88, 1.738, 16.162], [7.227, 5.376, 13.838], [5.395, 9.009, 16.853], [10.486, 4.485, 13.956], [1.886, 9.302, 20.01], [2.277, 1.726, 18.036], [10.259, 7.626, 14.817], [9.917, 7.449, 17.217], [2.876, 7.984, 19.763], [9.352, 6.551, 15.777], [0.137, 0.888, 16.375], [4.347, 0.659, 14.116]]}, "structure_after_r2SCAN": {"cell_angstrom": [10.5, 10.5, 29.0], "elements": "O O O O O O O O O O Si O O Si O Si O Si Si Si O O Si O Si Si O O O O O O O O O Si Si Si Si O O O O Si Si Si Si O O O O O O Si O Si Si Si O Si Si O O O Si O O O O O O O O O Hf O O Hf O O O O Hf Hf O Hf Hf O O O O O O O Hf Hf Hf O O O Hf O O O O Hf O O O O O Hf Hf O O O O Hf O O O Hf Hf O O Hf Hf O O O Hf O Hf O O Hf Hf O Hf O Hf O O O O O Be Be Y Y O Be O Be O Be Be O O O O", "tags": "11111101011001100110110011000111111010000000110010101101010001010100000021221212222211112112111112211221111222121222221121212211222221111121221111111111111111111", "positions_angstrom": [[4.672, 4.231, 12.539], [2.91, 3.049, 14.546], [9.463, 9.739, 11.289], [1.194, 0.51, 10.541], [6.211, 6.297, 16.299], [8.48, 3.16, 12.727], [4.453, 9.65, 7.227], [8.238, 0.066, 15.112], [8.537, 1.467, 6.778], [9.89, 5.013, 11.45], [3.721, 5.498, 12.416], [7.376, 3.233, 5.465], [0.946, 4.693, 7.467], [2.862, 7.226, 14.691], [4.753, 8.906, 12.706], [6.876, 3.673, 9.389], [5.668, 2.308, 6.99], [4.37, 9.538, 14.152], [1.572, 2.092, 10.803], [7.638, 4.477, 6.506], [7.5, 4.776, 10.401], [6.97, 2.126, 9.873], [7.037, 1.801, 6.251], [3.736, 7.984, 9.286], [9.957, 3.752, 12.45], [10.359, 10.26, 10.018], [4.227, 7.091, 6.879], [0.634, 2.072, 7.059], [2.06, 8.692, 7.36], [8.617, 7.214, 10.989], [4.144, 9.334, 17.625], [2.148, 5.21, 12.41], [8.912, 10.386, 17.56], [0.412, 2.635, 11.822], [5.888, 0.205, 11.124], [10.15, 5.696, 7.491], [8.847, 8.432, 12.038], [1.544, 3.213, 7.796], [5.978, 0.838, 9.638], [6.539, 0.26, 5.874], [0.088, 8.867, 9.193], [5.784, 6.479, 8.856], [7.687, 3.846, 8.004], [4.573, 2.698, 8.116], [5.992, 9.228, 11.758], [4.914, 7.17, 10.003], [0.469, 8.68, 7.611], [9.09, 5.178, 6.366], [4.243, 6.282, 11.114], [5.279, 3.87, 9.031], [3.931, 6.467, 13.755], [10.352, 9.984, 6.835], [2.979, 2.122, 11.582], [9.502, 10.221, 16.021], [9.738, 0.863, 8.966], [7.438, 3.716, 13.861], [5.798, 6.813, 7.249], [8.849, 5.708, 10.442], [4.536, 1.378, 9.072], [9.944, 0.983, 7.365], [3.575, 8.362, 7.697], [6.008, 8.195, 10.563], [6.461, 5.6, 6.42], [2.932, 8.848, 14.544], [6.073, 9.755, 7.09], [5.495, 8.956, 15.192], [9.519, 5.755, 8.984], [6.605, 8.215, 6.938], [3.15, 3.108, 7.456], [6.627, 10.364, 8.506], [1.504, 2.949, 9.384], [10.481, 7.232, 7.094], [4.682, 1.342, 21.56], [1.296, 6.772, 14.439], [1.179, 8.063, 22.949], [1.177, 9.317, 21.366], [4.626, 1.665, 16.618], [6.428, 5.478, 21.849], [2.972, 0.006, 19.832], [1.182, 6.591, 21.562], [6.428, 4.104, 23.319], [8.176, 9.319, 21.366], [9.929, 5.48, 21.849], [4.681, 2.811, 22.951], [2.745, 5.09, 19.621], [9.757, 4.59, 15.928], [8.361, 3.659, 19.168], [0.775, 6.636, 17.726], [8.179, 6.594, 21.559], [4.156, 4.521, 17.122], [1.051, 4.075, 16.82], [1.182, 4.066, 21.369], [4.695, 2.635, 19.134], [6.76, 7.71, 19.841], [4.139, 2.438, 13.174], [0.901, 4.704, 18.877], [0.293, 0.91, 18.229], [2.931, 1.664, 23.377], [2.929, 4.105, 23.328], [9.468, 7.895, 13.417], [7.14, 6.586, 18.107], [9.924, 1.665, 23.376], [2.931, 6.915, 23.377], [1.212, 9.496, 18.363], [7.494, 2.394, 18.012], [3.016, 3.016, 16.458], [8.593, 4.929, 17.574], [6.428, 9.355, 23.325], [8.18, 1.347, 21.551], [4.679, 6.594, 21.558], [4.868, 6.613, 18.382], [9.927, 0.229, 21.85], [4.128, 0.934, 18.461], [6.428, 6.912, 23.376], [9.929, 6.915, 23.375], [4.685, 9.318, 21.364], [4.676, 4.066, 21.368], [2.929, 0.229, 21.849], [9.821, 5.292, 19.782], [10.286, 2.858, 18.871], [1.178, 1.342, 21.566], [4.628, 4.542, 19.176], [4.681, 8.063, 22.949], [6.57, 8.662, 17.606], [2.929, 9.356, 23.318], [8.179, 2.813, 22.945], [4.989, 8.496, 19.444], [8.281, 3.379, 15.287], [8.179, 4.071, 21.363], [6.434, 1.662, 23.374], [8.178, 8.063, 22.95], [9.928, 4.106, 23.321], [6.431, 0.226, 21.849], [6.146, 10.357, 19.553], [10.235, 8.718, 15.924], [2.293, 7.955, 17.769], [8.052, 9.388, 19.153], [7.341, 8.874, 12.612], [1.179, 2.815, 22.954], [9.724, 0.093, 19.791], [2.93, 5.477, 21.854], [9.924, 9.356, 23.322], [6.641, 4.998, 19.488], [6.177, 2.707, 14.075], [3.342, 6.921, 16.226], [8.858, 7.712, 18.2], [4.671, 6.068, 16.82], [1.159, 5.484, 13.483], [7.238, 7.219, 14.588], [6.923, 1.647, 16.036], [7.274, 5.309, 13.739], [5.388, 8.964, 16.718], [10.519, 4.451, 13.872], [1.894, 9.293, 19.864], [2.279, 1.715, 17.883], [10.283, 7.592, 14.722], [9.932, 7.431, 17.088], [2.865, 7.972, 19.611], [9.357, 6.531, 15.652], [0.162, 0.863, 16.214], [4.355, 0.603, 13.999]]}, "run_times": ["melt and quench of 2 cells with the learned potential PET-MAD, 64 runs (161 atoms): 2,073 to 7,025 s each on 4 vCPUs (AMD EPYC, Intel Xeon).", "r²SCAN relaxation, 128 runs (161 atoms): 112 to 794 s each on 16 vCPUs (AMD EPYC, Intel Xeon).", "HSE06 single point, 4 runs (161 atoms): 350 to 705 s each on 16 vCPUs (AMD EPYC, Intel Xeon)."]}